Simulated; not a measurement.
{"formula": "Pb3Se2Br2", "space_group": "C2/m", "property": "refractive index and optical absorption", "method": {"name": "r²SCAN+rVV10 by independent particles, moved to HSE06's gap, without excitons, local fields, phonons or spin–orbit coupling", "program": "dft", "known_error": "In our tests on 54 crystals with direct gaps over 1.2 eV, it missed the refractive index measured below the gap by 3% on average, while Abbe numbers were about a quarter too high, and absorption near the edge was often only half the measured."}, "notes": ["If p, d or f levels of Pb form a band edge, spin–orbit coupling mixes them, which can brighten a weak or forbidden transition, though not one that parity forbids, and can shrink the spread between polarisations.", "The onsets share the error of HSE06's gap. In our tests on ten halides of Tl or Pb, HSE06 without spin–orbit coupling missed the measured gap by 0.3 eV on average, either way.", "In our tests on five halides of Tl or Pb, HSE06's gap with the coupling was 0.4 to 1.0 eV narrower than the measured one.", "Coordinates of k are in the reciprocal axes of the conventional cell.", "The remaining notes are on the crystal's structure and ground state.", "Without spin–orbit coupling, the gap in r²SCAN+rVV10 of a compound of Pb, Bi or Po can be far wider than the real one, as it is in PbTe and Bi₂Te₃.", "With spin–orbit coupling a gap in r²SCAN+rVV10 is usually too narrow, so it needn't be nearer the real one than the gap without."], "caution": "Some of these results are doubtful; see the notes after them.", "values": {"refractive_index_at_long_wavelengths": 2.91, "electronic_permittivity": 8.47, "refractive_index_at_589_nm": 3.45, "refractive_index_at_589_nm_by_polarisation": {"at 23° from c": 2.98, "at 15° from a": 3.57, "along b": 3.76}, "birefringence_at_long_wavelengths": 0.377, "birefringence_at_589_nm": 0.774, "abbe_number": null, "onset_of_direct_absorption_at_1_per_μm_eV": 1.87, "onset_above_band_gap_eV": 0.17, "onset_of_direct_absorption_at_10_per_μm_eV": 2.56, "direct_absorption_at_589_nm_per_μm": 2.3, "efficiency_of_an_ideal_solar_cell_0.5_μm_thick_by_direct_absorption_percent": 23.9}, "structure": {"cell": {"a": 14.288, "b": 4.33, "c": 7.548, "beta": 98.07}, "sites": [["Pb", "2a", 0, 0, 0], ["Pb", "4i", 0.2492, 0, 0.7625], ["Se", "4i", 0.3685, 0, 0.1073], ["Br", "4i", 0.1146, 0, 0.3702]], "relaxed_in": "r²SCAN+rVV10", "starting_structure": "a calculated one from the Alexandria database"}, "ground_state": {"method": "r²SCAN+rVV10", "program": "dft", "energy_above_hull_meV_per_atom": 42, "magnetic_order": "none"}, "notes_on_the_results": {"notes": ["Every transition is moved up by 0.24 eV, which makes the least direct gap 1.69 eV, as in HSE06. That is also its band gap.", "The transition across r²SCAN+rVV10's least direct gap, at the zone-boundary point k = (1, 0, 0), is weak: its Kane energy 2|p|²/m is 0.90 eV, as a mean over polarisations. The first transition at that point whose mean Kane energy is 1 eV or more lies 0.97 eV higher.", "Some polarisation reaches 1 per μm at 1.71 eV, and at 2.43 eV all of them do, a spread of 0.72 eV. The first polarisation lies at 27° from a and the last at 32° from c, 87° apart.", "Up to 9 eV, the mean ε₂, smoothed by 0.1 eV, has a peak of 18 at 3.7 eV.", "Light of 589 nm lies above the direct gap, so the index there is the real part of a complex one, which we haven't tested and which can change fast with the wavelength. The mean index rises by 0.5422 from 656 to 486 nm, for an Abbe number of 4.5, which doesn't count, since the crystal absorbs at or near those wavelengths.", "Sunlight (AM1.5G) offers 22.7 mA/cm² above the band gap of 1.69 eV, of which a film 500 nm thick on a mirror, with no reflection at its front, absorbs 18.7. With only the radiative loss of a perfect absorber with that gap, a film's efficiency would be 23.9%.", "Spin–orbit coupling, which is left out, narrows the least direct gap by 0.55 eV, and may move the onsets by as much. The absorption at 589 nm could then be much stronger. A solar cell's efficiency could be far from this one."]}, "run_times": {"this_property": ["HSE06 single point with band energies (7 atoms, 80 k-points, bands at 6 k-points): 54 s on 16 vCPUs (Intel Xeon).", "r²SCAN+rVV10 single point with independent-particle optics (7 atoms, 80 k-points, 85 bands, k·p interpolation between the k-points): 39 s on 4 vCPUs (AMD EPYC).", "r²SCAN+rVV10 single point with independent-particle optics (7 atoms, 80 k-points, 1 k-point for the optics, 13 empty bands): 16 s on 4 vCPUs (AMD EPYC).", "Together these used 18 vCPU-minutes."]}}